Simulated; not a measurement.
{"formula": "BeO", "space_group": "P6_3mc", "property": "point defect", "of": {"defect": "interstitial Cu"}, "method": {"name": "HSE06 supercell at one k-point, with the atoms relaxed from where r²SCAN left them after a search in PBEsol, and corrected for its size, with r²SCAN's changes of energy in a larger supercell of 224 atoms", "program": "VASP 6.6.1, with our DFT code for the band gap and the permittivities, and pydefect 0.10.1 for the correction", "known_error": "This sort of defect wasn't checked systematically, but donors' levels deeper than 0.1 eV were 0.3 eV from measured ones on average, and anion vacancies' 0.5 eV; those tests had no larger supercell and no relaxation in the hybrid."}, "notes": ["Charges from +3 to −3 were calculated, in a supercell of 104 atoms whose images lie 9.7 Å apart. There, at one mean-value k-point, away from Γ, VASP relaxed 15 defect structures with PBEsol, and then, with r²SCAN, the best at each charge that the defect held. A relaxation stops, often at its first step in the second functional, once it is predicted to gain under 4 meV more in the first or 8 meV in the second, and that gain is counted. One that runs out of steps may have up to 50 meV left. The size correction (after Kumagai and Oba) uses a static permittivity of 6.7 to 7.5 by axis.", "The study in r²SCAN has these doubts. A charge more negative than −1 would be unusual for this defect, and isn't counted. Its last electrons may be trapped on the host's atoms beside it. Whether a charge more negative than −1 is stable isn't known, since that turns on an energy that this method can't give. The hybrid started only from its structures, so a level beside a charge of −2 isn't settled here either.", "The remaining notes are on the crystal's structure and ground state.", "The gap in r²SCAN is typically 20 to 30% too narrow, by our tests."], "caution": "Some of these results are doubtful; see the notes after them.", "values": {"host_band_gap_eV": 9.57, "stable_charges": [3, 2, 1, 0, -1], "further_charges_may_be_stable": true, "transition_levels": [{"charges": "+3/+2", "above_valence_band_eV": 0.03, "below_conduction_band_eV": 9.54}, {"charges": "+2/+1", "above_valence_band_eV": 2.91, "below_conduction_band_eV": 6.67}, {"charges": "+1/0", "above_valence_band_eV": 7.03, "below_conduction_band_eV": 2.54}, {"charges": "0/-1", "above_valence_band_eV": 7.37, "below_conduction_band_eV": 2.21}], "capture_of_a_carrier": {"charge_before": 2, "captures": "electron", "zero_phonon_line_eV": 6.67, "relaxation_energy_eV": 1.01, "mean_phonon_energy_meV": 127, "huang_rhys_factor": null, "classical_barrier_to_nonradiative_capture_eV": 7.95, "emission_peak_if_radiative_eV": 5.66, "emission_width_at_300_K_eV": 0.85}}, "structure": {"cell": {"a": 2.691, "c": 4.37}, "sites": [["Be", "2b", "1/3", "2/3", 0], ["O", "2b", "1/3", "2/3", 0.3777]], "relaxed_in": "r²SCAN", "starting_structure": "a measured one from the Crystallography Open Database"}, "ground_state": {"method": "r²SCAN", "program": "our DFT code", "energy_above_hull_meV_per_atom": 0, "magnetic_order": "none"}, "notes_on_the_results": {"notes": ["VASP then relaxed the perfect cell and seven of the defect's structures in HSE06, on the same lattice. The perfect cell's atoms hardly moved. The valence-band top is the perfect cell's highest level, moved by r²SCAN's step from its k-point to the true top, and the gap of 9.6 eV is HSE06's by our DFT code.", "With r²SCAN, VASP also relaxed the states that are stable or nearly so in a larger supercell, of 224 atoms whose images lie 12.5 Å apart, and corrected them likewise. That changed their energies by −0.06 eV at +3, −0.06 eV at +2, −0.09 eV at +1, −0.16 eV at 0, −0.55 eV at −1, −0.30 eV at −2 and −0.43 eV at −3. HSE06 wasn't run in that cell, and its energies at those charges are given the same changes. A still larger cell might move a level by up to as much again, either way.", "As the Fermi level rises through the gap, the defect's charge seems to go from +3 to +2, then +1, then 0, then −1, then −2, then −3. (+3/+2) lies 0.03 eV above the valence-band top and 9.54 eV below the conduction-band bottom. (+2/+1) lies 2.91 eV above the valence-band top and 6.67 eV below the conduction-band bottom. (+1/0) lies 7.03 eV above the valence-band top and 2.54 eV below the conduction-band bottom. (0/−1) lies 7.37 eV above the valence-band top and 2.21 eV below the conduction-band bottom. (−1/−2) isn't settled, and came out 8.28 eV above the valence-band top and 1.30 eV below the conduction-band bottom. (−2/−3) isn't settled, and came out 8.44 eV above the valence-band top and 1.13 eV below the conduction-band bottom.", "Counting from the valence-band top, the study from r²SCAN's energies, in the same gap, has (+3/+2) at 0.68 eV; (+2/+1) at 2.97 eV; (+1/0) at 7.03 eV; (0/−1) at 7.34 eV; (−1/−2) at 8.33 eV; (−2/−3) at 8.54 eV. Not all of that study's levels are settled.", "At a charge of +1, it has 6 O at 1.87 to 2.19 Å and 6 Be at 2.01 to 2.16 Å. At a charge of 0, with one unpaired electron and 52% of the atoms' spin on one Cu and one Be, it has 4 O at 1.83 to 2.21 Å and 5 Be at 1.92 to 2.21 Å, and one Be atom has moved 0.8 Å away from it. At a charge of +2, with one unpaired electron and 70% of the atoms' spin on one Cu, it has 6 O at 1.86 to 2.11 Å and 4 Be at 2.11 to 2.23 Å, and 2 Be atoms have moved 0.9 Å away from it. At a charge of −1, it has 2 O at 1.88 Å and 6 Be at 1.90 to 2.28 Å. At a charge of +3, with two unpaired electrons and 49% of the atoms' spin on one Cu, it has 6 O at 1.86 to 2.03 Å and 3 Be at 2.10 to 2.25 Å, and 2 Be atoms have moved 0.9 Å away from it.", "The defect's own relaxation in HSE06 gained 0.01 eV at +3, 0.01 eV at +2, 0.01 eV at +1, 0.01 eV at 0, 0.01 eV at −1, 0.02 eV at −2 and 0.02 eV at −3.", "At a charge of +2 the defect can capture an electron from the conduction-band bottom, which frees 6.67 eV. The atoms then move, by 4.7 amu^½ Å in mass-weighted distance, and give 1.01 eV to phonons, so the emission peaks at 5.66 eV. Of that relaxation, 0.34 eV is the correction for the cell's size, mostly for the ions' polarisation beyond it. The motion and its forces are only those within the cell. By the forces that set off that motion, the phonons' mean energy is 127 meV, and so the Huang–Rhys factor is 8.0. That makes the band 0.84 eV wide at half its height in the cold, and 0.85 eV at 300 K. The two states' parabolas cross 8.0 eV up, which is the classical barrier to capture without light. Any error in HSE06's gap passes into these energies. Stiff modes rule the phonons' mean energy, and far softer ones the atoms' motion, so that Huang–Rhys factor can't be trusted. In our one test, HSE06 put the emission of C in GaN 0.6 eV too low.", "Where Cu has a partly filled d or f shell, its levels are less sure, since its starting structures and spins are r²SCAN's, and a hybrid too can misplace such a shell. That near the valence-band top, and at so high a charge, (+3/+2) may not lie in the gap at all, given the error of the correction for the cell's size.", "Each charge's spin was chosen in PBEsol, at a k-point that splits degenerate levels, so a higher one may be the true one. At a charge of −1 the larger supercell changed the energy by far more than is usual, so the two cells may have relaxed to different structures, and the energies and levels there are less sure. Only the nearest neighbours are listed, so longer bonds may be left out.", "In the study in r²SCAN, the last hole at a charge of +3 is bound hardly more deeply, if at all, than one that traps itself in the perfect crystal, which gains 0.62 eV with its self-interaction avoided. So it may belong or pass to the host, and that charge may not be stable. HSE06 often makes so wide a gap too narrow, by a few tenths of an eV or, in the widest, by over 2 eV, so levels may lie further from one edge or both than is given, and one just inside the true gap may be missed."]}, "run_times": {"this_property": ["Our DFT code, r²SCAN single point (4 atoms, 486 k-points): 7 s on 4 vCPUs (Intel Xeon Platinum 8259CL).", "Our DFT code, HSE06 single point (4 atoms, 245 k-points): 2 s on 16 vCPUs (AMD EPYC).", "Our DFT code, r²SCAN single point with band energies (4 atoms, 847 k-points, bands at 4 k-points): 4 s on 4 vCPUs (AMD EPYC).", "Our DFT code, r²SCAN DFPT Γ-point phonons, permittivity and Born charges with their ground state (4 atoms, 486 k-points, 486-point k-mesh for the density and further k-points of its own for the field's response): 9 s on 4 vCPUs (AMD EPYC).", "pydefect, finite-size charge corrections, 33 runs: 2 to 3 s each on 4 vCPUs (AMD EPYC), summing to 72 s.", "Its runs, timed or not, include those on the perfect crystal, and the semilocal search for the defect's structures."]}}